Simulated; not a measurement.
{"material": "amorphous As₂₅Si₁₆Ga₁₂Te₃₃.₈Se₁₃.₂", "family": "chalcogenide glasses", "design": {"Ge": 0, "As": 25, "Sb": 0, "Si": 16, "Ga": 12, "chalcogens": {"Te": 72, "Se": 28}}, "nominal_atomic_percent": {"As": 25, "Si": 16, "Ga": 12, "Te": 33.84, "Se": 13.16}, "method": "A learned potential (a NEP fitted to r²SCAN-D3) cooled 16 melts of about 400 atoms from 1400 K at 0.5 K/ps in LAMMPS. The melts were cooled under 0.1 GPa, which was then released. The densities and neighbours are the potential's, at 300 K, over the 16 that stayed amorphous. The mean coordination counts an atom's neighbours, which lie within 1.18 times the sum of the covalent radii. The neighbours are counted in the same way. The rest are means over small cells, which the potential quenched faster. r²SCAN-D3 in the DFT code relaxed the atoms without spin, in a cell whose volume the potential had set, and HSE06 was run on the result. A gap lies between a cell's highest filled and lowest empty levels at Γ. The gap without tail states leaves about four orbitals per hundred atoms out of each band. The formation energy is from the elements' crystals, with no correction. The quench is many orders of magnitude faster than any real melt's, and the glass has no hydrogen or pores, so a deposited film may be denser or lighter. This composition may crystallise or unmix when it is really melted. In tests r²SCAN-D3 lowered the potential's resting cells by 20 to 75 meV/atom, so the potential's structures are approximate.", "check_against_measurements": {"summary": "This method's density was compared with 44 bulk chalcogenide glasses. It was 5% low on average and 12% low at worst, and a change between any two was off by 4.4% (root mean square). Between like glasses of one series it did no better than keeping the volume of an atom constant. The error follows the composition, for a reason that is unchecked. Ge–As–Se glasses with at most 25% Ge and at least 60% Se were 6 to 10% too light and GeS₂ 12%, while selenides with 33 to 40% Ge were within 2%, glasses with Ga within about 3%, and tellurides 0 to 5% too light. The number density is the same quantity over the known mean mass, so it has the same errors. No deposited film was compared, and nor was any gap, formation energy or coordination number.", "properties": {"density": {"bar": "met", "least_change_taken_as_resolved": "13%"}, "number density": {"bar": "met", "least_change_taken_as_resolved": "13%"}}}, "density_g_per_cm3": {"mean": 4.536, "standard_error": 0.013}, "atoms_per_nm3": {"mean": 32.075, "standard_error": 0.093}, "mean_coordination": {"mean": 2.912, "standard_error": 0.005}, "formation_energy_ev_per_atom": {"mean": -0.097, "standard_error": 0.006}, "r2scan_gap_ev": {"mean": 0.579, "standard_error": 0.11}, "r2scan_gap_without_tail_states_ev": {"mean": 1.331, "standard_error": 0.038}, "hse06_gap_ev": {"mean": 0.892, "standard_error": 0.159}, "hse06_gap_without_tail_states_ev": {"mean": 1.739, "standard_error": 0.046}, "each_glass_density_g_per_cm3": [4.514, 4.536, 4.578, 4.588, 4.516, 4.537, 4.501, 4.553, 4.609, 4.47, 4.598, 4.577, 4.563, 4.484, 4.539, 4.409], "neighbours": {"As": {"As": {"number": 1.181, "distance_angstrom": 2.502}, "Ga": {"number": 0.189, "distance_angstrom": 2.51}, "Si": {"number": 0.933, "distance_angstrom": 2.403}, "Se": {"number": 0.062, "distance_angstrom": 2.453}, "Te": {"number": 0.682, "distance_angstrom": 2.663}}, "Ga": {"As": {"number": 0.395, "distance_angstrom": 2.51}, "Ga": {"number": 0.008, "distance_angstrom": 2.455}, "Si": {"number": 0.043, "distance_angstrom": 2.425}, "Se": {"number": 0.954, "distance_angstrom": 2.455}, "Te": {"number": 2.596, "distance_angstrom": 2.654}}, "Si": {"As": {"number": 1.458, "distance_angstrom": 2.403}, "Ga": {"number": 0.032, "distance_angstrom": 2.425}, "Si": {"number": 0.215, "distance_angstrom": 2.357}, "Se": {"number": 0.934, "distance_angstrom": 2.296}, "Te": {"number": 1.36, "distance_angstrom": 2.541}}, "Se": {"As": {"number": 0.118, "distance_angstrom": 2.453}, "Ga": {"number": 0.871, "distance_angstrom": 2.455}, "Si": {"number": 1.135, "distance_angstrom": 2.296}, "Te": {"number": 0.011, "distance_angstrom": 2.622}}, "Te": {"As": {"number": 0.504, "distance_angstrom": 2.663}, "Ga": {"number": 0.921, "distance_angstrom": 2.654}, "Si": {"number": 0.643, "distance_angstrom": 2.541}, "Se": {"number": 0.004, "distance_angstrom": 2.622}, "Te": {"number": 0.144, "distance_angstrom": 2.896}}}, "small_cells": {"asked": 6, "relaxed": 6, "with_hse06": 6, "whose_relaxation_ended_early": 0, "with_crystalline_order": 0}, "run_times": ["a learned potential's quench at 0.5 K/ps in LAMMPS, 4 melts to a run, 4 runs (399 to 401 atoms): 6,532 to 7,281 s each on 4 vCPUs (AMD EPYC).", "a learned potential's quench of 6 small cells in LAMMPS (81 atoms): 276 s on 4 vCPUs (AMD EPYC).", "r²SCAN-D3 relaxation, 6 runs (80 to 82 atoms): 106 to 595 s each on 16 vCPUs (AMD EPYC, Intel Xeon).", "r²SCAN-D3 single point, 6 runs (80 to 82 atoms): 12 to 55 s each on 16 vCPUs (AMD EPYC, Intel Xeon).", "HSE06 single point, 6 runs (80 to 82 atoms): 37 to 63 s each on 16 vCPUs (AMD EPYC, Intel Xeon)."]}